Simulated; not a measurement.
{"formula": "PdCu3", "space_group": "Pm-3m", "property": "relaxed structure and ground state", "method": {"name": "r²SCAN", "program": "VASP 6.6.1", "in_general": "The crystal is relaxed with density functional theory in VASP, a plane-wave PAW code, using r²SCAN, a meta-GGA functional, with spin. DFT starts from a learned potential's guess (PET-MAD or PET-OMat) where that lies near the starting structure, and from the starting structure too where the guess goes far. A few collinear magnetic orders are tried wherever a moment survives, and the relaxation keeps the starting symmetry unless such an order lowers it. All this is at 0 K, for perfectly ordered crystals, without zero-point energy, spin–orbit coupling, a Hubbard U or long-range dispersion forces. VASP gives the energies, forces and stresses, and our own optimiser moves the atoms and the cell, with the stress corrected for the finite cutoff."}, "values": {"volume_Å3_per_atom": 12.37, "density_g_per_cm3": 9.97, "formation_energy_eV_per_atom": -0.1, "cohesive_energy_eV_per_atom": 4.04, "band_gap_eV": 0.0, "magnetic_order": "none"}, "structure": {"cell": {"a": 3.671}, "sites": [["Pd", "1a", 0, 0, 0], ["Cu", "3c", 0, 0.5, 0.5]], "relaxed_in": "r²SCAN", "starting_structure": "a measured one from the Crystallography Open Database", "before_relaxation": {"space_group": "Pm-3m", "cell": {"a": 3.69}, "sites": [["Pd", "1a", 0, 0, 0], ["Cu", "3c", 0, 0.5, 0.5]]}}, "measured": ["Measured at an unlisted temperature: a = 3.690 Å (Wyckoff, The Structure of Crystals, second edition, 1931; COD 5910109). Cells that old were often given in kX units, and so may be 0.2% too short. The relaxed volume is 1.5% smaller."], "notes_on_the_results": {"notes": ["Relaxed PdCu₃: space group Pm-3m, 4 atoms in the primitive cell, 12.37 Å³ per atom, 9.97 g/cm³", "Neighbours: Pd has 12 Cu at 2.60 Å [cuboctahedron]. Cu has 4 Pd at 2.60 Å and 8 Cu at 2.60 Å [cuboctahedron]. The shortest Pd–Pd distance is 3.67 Å.", "Formation energy: −0.100 eV per atom, from fcc Pd (space group Fm-3m, ferromagnetic in r²SCAN, unlike the real metal; the moments lower it by about 10 meV per atom) and fcc Cu (space group Fm-3m).", "Cohesive energy: 4.04 eV per atom, from free atoms. The elements' own are Pd 4.09, Cu 3.89.", "Magnetism: no moments. No lower state came from starting with parallel spins.", "Band gap (r²SCAN): none, so it is a metal. The density of states at the Fermi level, averaged over about 0.1 eV, is 0.35 per eV per atom."]}, "run_times": {"this_calculation": ["VASP, r²SCAN single point, 3 runs (4 atoms, light settings): from 27 s (5×5×5 k-mesh, spin-polarised) to 44 s (500 k-points, spin-polarised) on 4 vCPUs (Intel Xeon), summing to 1.7 min.", "The learned potential PET-OMat, finite-difference Hessian to precondition DFT's relaxation, 2 runs (4 atoms): 6 to 8 s each on 4 vCPUs (AMD EPYC).", "VASP, r²SCAN relaxation, 2 runs (4 atoms): 56 s (500 k-points, 2 steps) and 3.6 min (2,000 k-points, 4 steps) on 4 vCPUs (Intel Xeon).", "VASP, r²SCAN single point with band energies (4 atoms, 864 k-points, bands at 91 k-points): 67 s on 4 vCPUs (Intel Xeon).", "Together these used 30 vCPU-minutes."]}}